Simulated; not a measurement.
{"formula": "YCr2MoO6", "space_group": "R3", "property": "a calculation that gave no result", "of": {"calculation": "magnetocrystalline anisotropy", "settings": {"functional": "r2SCAN", "self-consistent": false}}, "method": {"name": "magnetocrystalline anisotropy, for the crystal as relaxed in r²SCAN+U (U = 1 eV on Cr and 2.7 eV on Mo)", "program": "our DFT code"}, "notes": ["The remaining notes are on the crystal's structure and ground state.", "In r²SCAN+U, our DFT code puts Mo₂O₃, of which our lists have no measured sample, 0.2 eV per Mo below a mixture of Mo and MoO₂, with the metal at its fitted energy. VASP, whose U acts on other orbitals, puts it 0.1 eV above. So the energy of a reaction in which trivalent Mo changes its valence is unsure by a few tenths of an eV per Mo, which can bear on the energy above the hull.", "The gap in r²SCAN+U may be too narrow, but a U on Mo or W can also open a gap in a crystal that is really a metal.", "r²SCAN+U can choose the wrong magnetic order, or give one to a crystal that really has none."], "structure": {"cell": {"a": 5.306, "c": 13.758}, "sites": [["Y", "3a", 0, 0, 0], ["Cr", "3a", 0, 0, 0.2168], ["Cr", "3a", 0, 0, 0.7237], ["Mo", "3a", 0, 0, 0.5196], ["O", "9b", 0.0521, 0.3461, 0.7934], ["O", "9b", 0.0736, 0.7229, 0.291]], "relaxed_in": "r²SCAN+U (U = 1 eV on Cr and 2.7 eV on Mo)", "starting_structure": "a calculated one from the Alexandria database"}, "ground_state": {"method": "r²SCAN+U", "program": "our DFT code", "energy_above_hull_meV_per_atom": 78, "magnetic_order": "ferrimagnetic"}, "notes_on_the_results": {"notes": ["The anisotropy is not settled, since the spins' response to spin–orbit coupling comes out unstable. An unstable response may be the method's fault, or the calculated collinear order may be no minimum."]}, "run_times": {"this_calculation": ["Our DFT code, r²SCAN single point with force-theorem magnetic anisotropy, stopped by an error, 3 runs (10 atoms, 98 k-points, spin-polarised): 16 to 23 s each on 16 vCPUs (AMD EPYC), summing to 58 s."]}}